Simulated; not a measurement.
{"formula": "Hf2Zr2Al3", "space_group": "P6/mmm", "property": "relaxed structure and formation energy", "method": {"name": "r²SCAN", "program": "dft", "known_error": "On alloys and other crystals with few anions or none in our tests, it missed measured formation enthalpies by 0.05 eV per atom and volumes by 1.5% on average. Its competing phases and elements may have used any of our builds. Put on one zero, their energies agreed within 0.13 meV per atom in nine of ten, but about one magnetic run in fifty ended in another state."}, "notes": ["A learned potential took the relaxation's first steps, and DFT finished it. No distortion of lower symmetry was looked for, except any that an order of spins or orbitals brings, so the crystal may be unstable against one.", "The values with spin–orbit coupling rest on a further run, with no atom moved. All the others leave it out.", "The hull is built from a list of measured and predicted phases of these elements, in the same method. Most of those were relaxed by a learned potential and then loosely by DFT, which in a few left the potential's cell as it was.", "In our tests the cohesive energies of 22 transition metals missed by 0.4 eV per atom on average, and a compound carries its elements' errors in proportion.", "The states at the Fermi level are averaged over about 0.1 eV.", "The formation energy is relative to hcp Hf, ω-Zr (lower in r²SCAN than its usual form) and fcc Al."], "caution": "Some of these results are doubtful; see the notes after them.", "structure": {"cell": {"a": 5.382, "c": 5.423}, "sites": [["Hf", "2e", 0, 0, 0.2422], ["Zr", "2c", "1/3", "2/3", 0], ["Al", "3g", 0.5, 0, 0.5]], "relaxed_in": "r²SCAN", "before_relaxation": {"source": "a calculated one from the Open Quantum Materials Database", "space_group": "P6/mmm", "cell": {"a": 5.389, "c": 5.436}, "sites": [["Hf", "2e", 0, 0, 0.2422], ["Zr", "2c", "1/3", "2/3", 0], ["Al", "3g", 0.5, 0, 0.5]]}}, "values": {"formation_energy_eV_per_atom": -0.464, "energy_above_hull_meV_per_atom": 26, "cohesive_energy_eV_per_atom": 5.45, "band_gap_eV": 0.0, "states_at_fermi_level_per_eV_per_atom": 0.46, "unenhanced_sommerfeld_coefficient_mJ_per_K2_per_mol_of_atoms": 1.07, "density_g_per_cm3": 7.57, "volume_Å3_per_atom": 19.43, "magnetic_order": "none", "list_of_orders": [{"order": "parallel spins", "energy_meV_per_magnetic_atom": -3.3}, {"order": "no moments", "energy_meV_per_magnetic_atom": 0}], "formation_energy_with_spin_orbit_eV_per_atom": -0.463, "band_gap_with_spin_orbit_eV": 0.0, "states_at_fermi_level_with_spin_orbit_per_eV_per_atom": 0.44, "dimensions_of_bonding": 3, "is_polar": false, "nearest_neighbours_Å": {"Hf–Hf": 2.63, "Al–Al": 2.69, "Zr–Zr": 3.11}, "neighbours": {"Hf": "2 Hf at 2.63 and 2.80 Å, 6 Al at 3.03 Å and 6 Zr at 3.37 Å", "Zr": "3 Zr at 3.11 Å, 6 Al at 3.13 Å and 6 Hf at 3.37 Å", "Al": "4 Al at 2.69 Å, 4 Hf at 3.03 Å and 4 Zr at 3.13 Å [icosahedron]"}, "lowest_mixture_of_other_formulas": [{"formula": "Hf4Al3", "space_group": "P6/mmm", "share_of_atoms": 0.5, "formation_energy_eV_per_atom": -0.446, "structure_is_from": "the Materials Project"}, {"formula": "Zr4Al3", "space_group": "P6/mmm", "share_of_atoms": 0.5, "formation_energy_eV_per_atom": -0.512, "structure_is_from": "the Materials Project"}], "energy_above_that_mixture_meV_per_atom": 15}, "notes_on_the_results": {"notes": ["The crystal lies 26 meV per atom above another structure of this formula, one from OQMD in space group P6/mmm too but with its atoms arranged differently. That structure has a formation energy of −0.490 eV per atom and 19.3 Å³ per atom, and is listed with 7 atoms in its primitive cell. On its own mesh of k-points, that structure's gap is zero in r²SCAN.", "This is the lowest state found from eight collinear starts. The list's distances and energies, per Hf, are from rougher runs with fewer k-points, on the structure relaxed from parallel spins. The differences below zero are too small for those runs to tell, and the lowest had no final run."]}, "run_times": {"relaxation_and_ground_state": ["The learned potential PET-MAD, first guess at the structure, which DFT may not use (7 atoms): 15 s on 4 vCPUs (AMD EPYC).", "r²SCAN single point, 12 runs: from 7 s (7 atoms, 392 k-points, light settings) to 26 s (14 atoms, 196 k-points, spin-polarised, light settings) on 4 vCPUs (AMD EPYC), summing to 2.4 min.", "r²SCAN single point, 2 runs (14 atoms, spin-polarised, light settings): 13 s (192 k-points) and 20 s (168 k-points) on 16 vCPUs (AMD EPYC).", "r²SCAN relaxation (7 atoms, 7×7×7 k-mesh, 5 steps): 10 s on 4 vCPUs (AMD EPYC).", "r²SCAN single point with band energies (7 atoms, 8×8×8 k-mesh, bands at 133 k-points): 16 s on 4 vCPUs (AMD EPYC).", "r²SCAN single point with density of states (7 atoms, 6×6×6 k-mesh, 12×12×12 k-mesh for the density of states): 13 s on 4 vCPUs (AMD EPYC).", "r²SCAN+SOC single point with density of states (7 atoms, 6×6×6 k-mesh, 12×12×12 k-mesh for the density of states): 13 s on 16 vCPUs (AMD EPYC).", "Together these used 25 vCPU-minutes."]}}